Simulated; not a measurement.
{"property": "migration barrier of a dopant or an impurity", "host": "Au", "host_structure": "fcc", "guest": "N", "defect": "interstitial N", "definition": "The highest point of the lowest path that was found on which the guest can travel without end in at least one direction, counted from the defect's lowest form (a form is a relaxed local minimum). As for diffusion in equilibrium, the path needn't pass through that form, though a guest that starts there has to get out of it first. The guest may take a host atom's site while that atom stays beside it (within 3.3 Å for the lowest form, unless the path has a lower one, and about 4.7 Å on the way). It leaves out the energy to form the defect, and any trapping at others.", "method": "Plane-wave PAW DFT in our DFT code, on the host's r²SCAN lattice, with the supercell fixed and all atoms free. Forms were relaxed from many starts and joined by climbing-image elastic bands, in r²SCAN at 420 eV, in 108 sites with 2×2×2 k-points. In all it took 10 relaxations and 9 bands in r²SCAN. r²SCAN's barrier is from single points on the deciding structures, at 520 eV with 4×4×4 k-points. It has no spin polarisation. There is no zero-point, thermal, spin–orbit or added dispersion term.", "known_errors": "r²SCAN missed 13 measured barriers of H, C, N and O in elemental metals by 0.18 eV on average (at worst 0.60 too high). No compound was checked. The search can miss a lower form or path. A second one, with other random starts and twice the effort, moved 3 of 97 barriers by over 0.1 eV. VASP, on the same structures, came within 0.02 eV of 18 r²SCAN barriers of closed-shell defects in hosts with a gap, on average, and 0.11 at worst.", "migration_barrier_eV": {"r2SCAN": 0.66}, "r2SCAN_barrier_is_for_travel": "in all three dimensions", "directions": {"about": "These are r²SCAN's as relaxed, and those by extent count from form A. Directions and planes are in the conventional cell, and stand for their equivalents, which together may span more dimensions than one path does. All but the lowest had a lighter search, and so are upper bounds.", "r2SCAN_barriers_by_extent_of_travel_eV": {"in all three dimensions": 0.59}}, "path": {"about": "Structures and energies here are r²SCAN's as relaxed, before the final single points, and energies count from form A. A letter stands for all of a form's copies by symmetry, and a hop may be taken either way. Up to five of the lowest forms are listed, with those on the path. Other atoms than those named may lie well off their sites.", "forms": {"A": {"r2SCAN_energy_eV": 0.0, "is": "N between the sites. Nearest to the guest are 4 Au at 2.07 Å."}, "B": {"r2SCAN_energy_eV": 0.46, "is": "N between the sites. Nearest to the guest are 6 Au at 2.24 to 2.25 Å."}}, "hops": [{"hop": 1, "between": ["B", "A"], "largest_moves": "N by 1.8 Å", "r2SCAN_energies_along_it_eV": [0.46, 0.51, 0.59, 0.44, 0.12, 0.0], "is_the_highest": true}], "a_sequence_of_hops_that_repeats": [1, 1], "at_the_highest_saddle": "Nearest to the guest are 3 Au at 2.08 Å."}, "r2SCAN_as_relaxed_by_sites_in_the_supercell_eV": {"108": 0.59}, "structures": {"about": "The cells are the host's r²SCAN ones. The atoms are those within 4.5 Å of the guest, in Å from it, as r²SCAN relaxed them. The saddle needn't lie beside the lowest form.", "space_group": "Fm-3m (225)", "conventional_cell_ang": [[4.125, 0.0, 0.0], [0.0, 4.125, 0.0], [0.0, 0.0, 4.125]], "supercell_ang": [[0.0, 0.0, 12.374], [12.374, 0.0, 0.0], [0.0, 12.374, 0.0]], "lowest_form": ["N 0.00 0.00 0.00", "Au -1.21 1.18 1.19", "Au -1.21 -1.19 -1.19", "Au 1.18 -1.21 1.20", "Au 1.19 1.20 -1.20", "Au 3.09 1.03 1.03", "Au 3.09 -1.03 -1.03", "Au 1.01 3.11 1.03", "Au 1.01 -1.03 -3.12", "Au 1.01 1.03 3.12", "Au 1.01 -3.12 -1.03", "Au -1.05 3.11 -1.03", "Au -1.05 1.03 -3.11", "Au -1.05 -1.04 3.12", "Au -1.05 -3.12 1.04", "Au -3.14 1.03 -1.03", "Au -3.14 -1.04 1.03"], "highest_saddle": ["N 0.00 0.00 0.00", "Au -1.92 0.57 0.57", "Au 0.57 -1.92 0.57", "Au 0.57 0.57 -1.92", "Au 0.47 0.46 2.57", "Au 0.47 2.57 0.46", "Au 2.58 0.46 0.46", "Au -1.63 -1.64 -1.64", "Au -1.62 -1.62 2.50", "Au -1.62 2.51 -1.62", "Au 2.51 -1.62 -1.62", "Au -1.61 2.54 2.54", "Au 2.55 -1.61 2.54", "Au 2.55 2.54 -1.61", "Au -3.70 -1.66 0.43", "Au -3.70 0.43 -1.66", "Au -1.65 -3.71 0.43", "Au -1.65 0.43 -3.71", "Au 0.44 -3.71 -1.66", "Au 0.44 -1.65 -3.71", "Au 2.51 2.51 2.51"]}, "warnings_in_any_run_including_those_set_aside": {"cutoff_below_recommended": "The cutoff of 420 eV is below the recommended 500 eV.", "neb_end_point": "The first end point is at least 0.460 eV higher than another geometry on the same side of the energy maximum, so the barrier from this end point is underestimated."}, "run_times": ["a stretch of the search, which is many r²SCAN relaxations and elastic bands, in our DFT code, 2 runs (109 atoms): 573 to 6,567 s each on 32 vCPUs (AMD EPYC).", "r²SCAN single point, at the higher cutoff and on the finer mesh, in our DFT code, 2 runs (109 atoms): 542 to 574 s each on 16 vCPUs (AMD EPYC)."]}